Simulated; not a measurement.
{"formula": "RhTe6I3", "space_group": "R-3c", "property": "point defect", "of": {"defect": "I vacancy"}, "method": {"name": "DD-RSH-CAM supercell at one k-point, with the atoms held where r²SCAN+rVV10 left them after a search in PBEsol, and corrected for its size", "program": "VASP 6.6.1, with our DFT code for the band gap and the permittivities, and pydefect 0.10.1 for the correction", "known_error": "Seven anion vacancies' levels were 0.2 eV from measured ones on average."}, "notes": ["Charges from +3 to −1 were calculated, in a supercell of 60 atoms whose images lie 10.0 Å apart. There, at one mean-value k-point, away from Γ, VASP relaxed 14 defect structures with PBEsol, and then, with r²SCAN+rVV10, the best at each charge that the defect held. A relaxation stops, often at its first step in the second functional, once it is predicted to gain under 4 meV more in the first or 8 meV in the second, and that gain is counted. One that runs out of steps may have up to 50 meV left. The size correction (after Kumagai and Oba) uses a static permittivity of 14 to 43 by axis.", "The remaining notes are on the crystal's structure and ground state.", "Without spin–orbit coupling, a narrow gap in r²SCAN+rVV10 of a compound of Sb, Te, Hg or Tl can be too wide as well as too narrow.", "With spin–orbit coupling a gap in r²SCAN+rVV10 is usually too narrow, so it needn't be nearer the real one than the gap without."], "caution": "Some of these results are doubtful; see the notes after them.", "structure": {"cell": {"a": 15.436, "c": 9.989}, "sites": [["Rh", "6a", 0, 0, 0.25], ["Te", "36f", 0.0679, 0.1635, 0.095], ["I", "18e", 0.7319, 0, 0.25]], "relaxed_in": "r²SCAN+rVV10", "starting_structure": "a calculated one from the Materials Project"}, "values": {"host_band_gap_eV": 1.47, "stable_charges": [1, 0, -1], "transition_levels": [{"charges": "+1/0", "above_valence_band_eV": 1.03, "below_conduction_band_eV": 0.43}, {"charges": "0/-1", "above_valence_band_eV": 1.11, "below_conduction_band_eV": 0.36}]}, "ground_state": {"method": "r²SCAN+rVV10", "program": "our DFT code", "energy_above_hull_meV_per_atom": 0, "magnetic_order": "none"}, "notes_on_the_results": {"notes": ["VASP then ran DD-RSH-CAM on four of the defect's structures and on the perfect cell, with the atoms held. Those are the states that were stable in r²SCAN or might become so, and the hybrid hasn't tested any other charge. The valence-band top is the perfect cell's highest level, moved by r²SCAN's step from its k-point to the true top, and the gap of 1.5 eV is DD-RSH-CAM's by our DFT code. These values leave out spin–orbit coupling, which narrows the ground state's gap by 0.11 eV. DD-RSH-CAM's share of exact exchange falls from 100% at short range to 8% at long range, which is the inverse of the crystal's electronic permittivity, and is half way between at 0.4 Å. Where a band edge is made of d levels whose shell isn't full, DD-RSH-CAM's gap can be far too wide: by 1 to 3 eV in the monoxides from MnO to NiO (Liu et al., 2020, J. Phys.: Condens. Matter 32, 015502). In our tests it is 0.7 eV too wide in TiO₂, whose shell is empty, and in LiCoO₂, whose cobalt has no moment, it is 6.5 eV where HSE06 gives 4.2.", "As the Fermi level rises through the gap, the defect's charge goes from +1 to 0, then −1. (+1/0) lies 1.03 eV above the valence-band top and 0.43 eV below the conduction-band bottom. (0/−1) lies 1.11 eV above the valence-band top and 0.36 eV below the conduction-band bottom.", "Counting from the valence-band top, the study from r²SCAN+rVV10's energies, in HSE06's gap of 1.4 eV, has (+1/0) at 0.97 eV; (0/−1) at 1.08 eV. That puts (+1/0) 0.46 eV and (0/−1) 0.35 eV below HSE06's conduction-band bottom. That study's energy at a charge of 0 isn't plain r²SCAN's, whose self-interaction tends to spread a carrier. The trapped electron's energy is taken from its orbital, as calculated in the same structure without that carrier. Not all of that study's levels are settled.", "At a charge of +1, its 2 nearest Te (at first 3.09 Å away) move by under 0.05 Å on average, and its 2 nearest I (at first 3.76 Å away) move about 0.15 Å inwards. At a charge of 0, with one unpaired electron and 73% of the atoms' spin on two Te, its 2 nearest Te (at first 3.09 Å away) move by up to 0.3 Å inwards, and its 2 nearest I (at first 3.76 Å away) move about 0.15 Å inwards. At a charge of −1, its 2 nearest Te (at first 3.09 Å away) move about 0.4 Å inwards, and its 2 nearest I (at first 3.76 Å away) move about 0.1 Å inwards, and two Te have formed a bond of 3.28 Å.", "With self-interaction taken out, the study in r²SCAN traps an electron 0.46 eV from the conduction-band bottom, at a charge of 0. Methods can differ by half an eV or more on such a carrier, even on one structure.", "The charge 0 is stable by only 0.04 eV, which is within this method's error, so it may not be stable at all.", "The remaining notes are on the crystal's structure and ground state.", "The ground state's band edges weren't searched for again with spin–orbit coupling, so its gap with that may be too wide."]}, "run_times": {"this_property": ["Our DFT code, r²SCAN DFPT permittivity and Born charges with their ground state (20 atoms, 32 k-points, 250-point k-mesh for the density and further k-points of its own for the field's response): 9.3 min on 16 vCPUs (Intel Xeon).", "Our DFT code, RPA@r²SCAN dielectric matrix at one q-point with its ground state (20 atoms, 1 k-point, 2,866 empty bands, 100 eV screening cutoff): 2.4 min on 16 vCPUs (Intel Xeon).", "Our DFT code, DD-RSH-CAM single point (20 atoms, 3×3×3 k-mesh): 2.8 min on 32 vCPUs (Intel Xeon).", "Our DFT code, DD-RSH-CAM's screened stand-in single point with band energies (20 atoms, 3×3×3 k-mesh, bands at 5 k-points): 6.2 min on 32 vCPUs (Intel Xeon).", "Our DFT code, r²SCAN single point, 2 runs (20 atoms): 26 s (3×3×3 k-mesh) and 47 s (4×4×4 k-mesh) on 4 vCPUs (AMD EPYC).", "Our DFT code, r²SCAN single point with band energies, 2 runs (20 atoms, 3×3×3 k-mesh): 15 s (bands at 25 k-points) and 18 s (bands at 37 k-points) on 16 vCPUs (AMD EPYC).", "Our DFT code, r²SCAN single point with band energies (20 atoms, 3×3×3 k-mesh, bands at 4 k-points): 22 s on 4 vCPUs (Intel Xeon).", "Our DFT code, HSE06 single point with band energies (20 atoms, 3×3×3 k-mesh, bands at 5 k-points): 4.5 min on 32 vCPUs (Intel Xeon).", "Our DFT code, r²SCAN DFPT Γ-point phonons, permittivity and Born charges with their ground state (20 atoms, 32 k-points, 250-point k-mesh for the density and further k-points of its own for the field's response): 5.4 min on 16 vCPUs (AMD EPYC).", "pydefect, finite-size charge corrections, 30 runs: 2 to 6 s each on 4 vCPUs (AMD EPYC), summing to 98 s.", "Its runs, timed or not, include those on the perfect crystal, and the semilocal search for the defect's structures."]}}